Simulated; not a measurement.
{"formula": "PbZrO3", "space_group": "Pbam", "property": "a dopant's or impurity's charge states, levels and formation energy", "of": {"defect": "Na on Pb's site", "site": ["Pb", "4h", 0.1936, 0.1242, 0.5]}, "series": ["Guests on Pb's site in PbZrO3 (Pbam)", "Na on Pb's site in different crystals"], "results": {"r²SCAN": {"method": {"name": "r²SCAN supercell at one k-point, searched from several starting structures in PBEsol, corrected for its size, and set against HSE06's band edges, with the energies of the states that are stable or nearly so from a larger supercell of 160 atoms", "program": "VASP 6.6.1 for the supercells and the alignment of the band edges, and our DFT code for the host's permittivities, gap in HSE06 and competing phases, with our own scripts for the search, the relaxations and the size correction", "known_error": "As it's run here, 23 levels of single acceptors were 0.20 eV from measured ones on average, or 48% of their mean depth, and mostly too deep. It gave no value for 1 more, which may be the harder ones. The tests of the method as it's run here weren't blind: the calculation, and our rules for which values count, were refined after results on those cases had been seen, though nothing was fitted to them. With earlier builds and no larger supercell, a blind test missed our pass mark on 15 acceptors, whose depths were 0.20 eV from measured ones on average (75% of the mean depth), and mostly too large. Formation energies were checked only for 8 interstitial 3d metals in Si, and were 0.43 eV (16%) from measured ones on average, and mostly too low.", "formation_energies": "They are VASP's, all raised by 0.02 eV, which is our DFT code's difference from it on single points at a charge of −1, each with its own elements. That is because VASP's PAW files here are lighter."}, "values": {"host_band_gap_in_HSE06_eV": 3.85, "stable_charges": [-1], "further_charges_may_be_stable": true, "transition_levels": [], "formation_energy_with_fermi_level_at_valence_band_top_eV": {"-1": 1.6}, "formation_energy_with_fermi_level_in_mid_gap_eV": -0.33, "growth_for_these_energies": {"favours_the_defect": "most", "chemical_potentials_from_elements_at_0_K_eV": {"Na": -2.26, "Pb": -1.39}, "in_equilibrium_with": ["the phases into which the crystal would decompose, in its place", "O₂ gas at 1000 K and 1 bar", "solid PbO from the Materials Project", "solid Na₂ZrO₃ from the Materials Project", "solid ZrO₂ from the Materials Project"]}}, "bader_charges": {"method": "Bader's partition of r²SCAN's density in our DFT code, on VASP's structures and spins, in units of e. They are usually much smaller than formal charges.", "by_the_cell's_charge": {"+1": {"guest": 0.9, "atom_that_it_replaces": 1.38, "nearest_neighbours": [{"element": "O", "count": 6, "mean_charge": -1.35, "in_the_perfect_crystal": -1.35}]}, "−1": {"guest": 0.9, "atom_that_it_replaces": 1.38, "nearest_neighbours": [{"element": "O", "count": 8, "mean_charge": -1.36, "in_the_perfect_crystal": -1.35}]}}}, "second_code": {"method": "Our DFT code repeated the stable states in r²SCAN as single points on VASP's structures and spins, with its own PAW files and its own energies of the elements. It then searched each for a lower electronic state, with the spin free and the atoms held. The structures, the band edges, any change in a larger supercell and any hydrogen-like estimate are taken from the first calculation, so those aren't checked.", "formation_energy_from_the_elements_in_mid_gap": {"VASP_eV": -1.21, "dft_eV": -1.2, "difference_as_percent": 1.5}, "search_by_charge": {"+1": "It found no state more than 0.05 eV lower.", "−1": "It found no state more than 0.05 eV lower."}}}, "HSE06": {"method": {"name": "HSE06 supercell at one k-point, with the atoms relaxed from where r²SCAN left them after a search in PBEsol, and corrected for its size, with r²SCAN's changes of energy in a larger supercell of 160 atoms", "program": "Our DFT code, after the semilocal runs in VASP 6.6.1, with our own scripts for the search, the relaxations and the size correction", "known_error": "As it's run here, 22 levels of single acceptors were 0.12 eV from measured ones on average, or 29% of their mean depth. It gave no value for 2 more, which may be the harder ones. The tests of the method as it's run here weren't blind: the calculation, and our rules for which values count, were refined after results on those cases had been seen, though nothing was fitted to them."}, "values": {"host_band_gap_eV": 3.93, "stable_charges": null, "transition_levels": [{"charges": "+3/-1", "above_valence_band_eV": null, "below_conduction_band_eV": null}]}, "second_code": {"method": "For a random sample, VASP repeated this study in HSE06 with its own PAW files, from the same structures of r²SCAN's, which it relaxed. It shares the host's gap, the step from the supercell's k-point to the valence-band top, the permittivity and r²SCAN's changes in a larger supercell. It tried only the spins that r²SCAN had, and made no search for a lower state.", "formation_energy_from_the_elements_in_mid_gap": {"dft_eV": -1.37, "VASP_eV": -1.34, "difference_as_percent": 2.2}}}, "DD-RSH-CAM": {"method": {"name": "DD-RSH-CAM supercell at one k-point, with the atoms relaxed from where r²SCAN left them after a search in PBEsol, and corrected for its size, with r²SCAN's changes of energy in a larger supercell of 160 atoms", "program": "Our DFT code, after the semilocal runs in VASP 6.6.1, with our own scripts for the search, the relaxations and the size correction", "known_error": "As it's run here, 20 levels of single acceptors were 0.53 eV from measured ones on average, or 122% of their mean depth, and mostly too deep. We count that as a miss. It gave no value for 4 more, which may be the harder ones. The tests of the method as it's run here weren't blind: the calculation, and our rules for which values count, were refined after results on those cases had been seen, though nothing was fitted to them."}, "values": {"host_band_gap_eV": 4.42, "stable_charges": null, "transition_levels": [{"charges": "+3/-1", "above_valence_band_eV": null, "below_conduction_band_eV": null}]}, "second_code": {"method": "For a random sample, VASP repeated this study in DD-RSH-CAM with its own PAW files, from the same structures of r²SCAN's, which it relaxed. It shares the host's gap, the step from the supercell's k-point to the valence-band top, the permittivity and r²SCAN's changes in a larger supercell. It tried only the spins that r²SCAN had, and made no search for a lower state."}}}, "agreement": "This defect has settled charges or levels only in r²SCAN, so no other functional confirms them.", "formation_energy_from_the_elements_in_mid_gap": {"about": "The guest comes from its element at 0 K, and any atom that it replaces returns to its own, so no compound limits their chemical potentials. The Fermi level is in the middle of HSE06's gap, and each method has its own lowest charge there. The elements have r²SCAN's structures and magnetic orders in each method, but for weak moments and moves worth under 0.05 eV, and any change that r²SCAN found in a larger supercell is added in each. Unless it's noted otherwise, the r²SCAN and rev-vdW-DF2 values are VASP's, shifted by our DFT code's difference from it on single points in r²SCAN. The HSE06 value comes from the same code and supercells as its levels, with no dispersion forces. The rev-vdW-DF2 value comes from single points in VASP on r²SCAN's structures and spins, at each charge within 0.5 eV of the lowest in r²SCAN. HSE06's and rev-vdW-DF2's formation energies haven't been checked against measurements.", "r²SCAN": {"program": "VASP, shifted towards our DFT code", "charge": -1, "energy_eV": -1.2}, "HSE06": {"program": "our DFT code", "charge": -1, "energy_eV": -1.37, "by_charge_with_fermi_level_at_valence_band_top_eV": {"−1": 0.59}}, "rev-vdW-DF2": {"program": "VASP, shifted towards our DFT code", "charge": -1, "energy_eV": -1.11}, "agreement": {"on_the_sign": "they agree", "spread_eV": 0.26, "spread_as_percent_of_the_mean_size": 21}}, "explaining_quantities": {"about": "These are for the first supercell, and the charges that came out stable, except those whose energy is only an estimate. Each functional relaxes from the last one's structure, and stops once it's predicted to gain under 8 meV more (16 in r²SCAN, after its first step), so distances may be a few hundredths of an Å off its own minimum, or still the last one's. One k-point can split bonds that should be equal, by as much as 6% for a soft centre in a narrow gap, and so a splitting of that size doesn't show a real distortion. A guest's move off its site may be false too. Orbitals are Kohn–Sham ones at the supercell's one k-point, which misses the band edges, and count from that functional's own valence-band top with no correction for the cell's charge, so they aren't transition levels. The nearest atoms needn't all be bonded.", "host_band_edges_on_r²SCAN's_structure_with_the_mean_potentials_aligned": {"r²SCAN": {"valence_band_top_eV": 0.0, "conduction_band_bottom_eV": 3.27}, "HSE06": {"valence_band_top_eV": -0.44, "conduction_band_bottom_eV": 3.41}}, "host_static_permittivity_in_r²SCAN_principal_values": [45.6, 101.4, 156.6], "r²SCAN": {"moments_and_shares": "within VASP's atomic spheres", "nearest_atoms_of_the_replaced_atom_Å": {"O": [2.51, 2.51, 2.51, 2.65, 2.83, 2.83, 3.01, 3.01]}, "by_charge": {"+1": {"is_settled": false, "nearest_atoms_Å": {"O": [2.5, 2.54, 2.55, 2.67, 2.68, 2.69, 3.23], "Zr": [3.24]}, "guest_off_its_site_Å": 0.2, "largest_move_of_a_host_atom_Å": 0.82, "the_cell's_moment_μB": 0, "highest_filled_orbital": {"eV": -0.12, "percent_on_the_guest": 0}, "lowest_empty_orbital": {"eV": 1.21, "percent_on_the_guest": 0}}, "-1": {"nearest_atoms_Å": {"O": [2.53, 2.55, 2.55, 2.55, 2.84, 2.86, 3.07, 3.08]}, "guest_off_its_site_Å": 0.08, "largest_move_of_a_host_atom_Å": 0.12, "the_cell's_moment_μB": 0, "highest_filled_orbital": {"eV": -0.21, "percent_on_the_guest": 0}, "lowest_empty_orbital": {"eV": 3.91, "percent_on_the_guest": 0}}}}, "HSE06": {"moments_and_shares": "Hirshfeld's and Voronoi's, in our DFT code", "nearest_atoms_of_the_replaced_atom_Å": {"O": [2.46, 2.5, 2.5, 2.69, 2.81, 2.81, 3.04, 3.04]}, "by_charge": {"+3": {"is_settled": false, "nearest_atoms_Å": {"O": [2.49, 2.53, 2.54, 2.72, 2.73, 2.83, 3.13, 3.16]}, "guest_off_its_site_Å": 0.19, "largest_move_of_a_host_atom_Å": 0.75, "the_cell's_moment_μB": 0, "highest_filled_orbital": {"eV": -0.14, "percent_on_the_guest": 0}, "lowest_empty_orbital": {"eV": 2.33, "percent_on_the_guest": 0}}, "-1": {"is_settled": false, "nearest_atoms_Å": {"O": [2.52, 2.56, 2.56, 2.57, 2.81, 2.82, 3.1, 3.11]}, "guest_off_its_site_Å": 0.09, "largest_move_of_a_host_atom_Å": 0.12, "the_cell's_moment_μB": 0, "highest_filled_orbital": {"eV": -0.29, "percent_on_the_guest": 0}, "lowest_empty_orbital": {"eV": 4.56, "percent_on_the_guest": 1}}}}, "DD-RSH-CAM": {"moments_and_shares": "Hirshfeld's and Voronoi's, in our DFT code", "nearest_atoms_of_the_replaced_atom_Å": {"O": [2.39, 2.56, 2.56, 2.65, 2.72, 2.72]}, "by_charge": {"+3": {"is_settled": false, "nearest_atoms_Å": {"O": [2.47, 2.55, 2.56, 2.66, 2.76, 2.85, 3.04]}, "guest_off_its_site_Å": 0.17, "largest_move_of_a_host_atom_Å": 0.77, "the_cell's_moment_μB": 0, "highest_filled_orbital": {"eV": -0.21, "percent_on_the_guest": 0}, "lowest_empty_orbital": {"eV": 3.07, "percent_on_the_guest": 0}}, "-1": {"is_settled": false, "nearest_atoms_Å": {"O": [2.44, 2.53, 2.62, 2.63, 2.72, 2.74]}, "guest_off_its_site_Å": 0.1, "largest_move_of_a_host_atom_Å": 0.13, "the_cell's_moment_μB": 0, "highest_filled_orbital": {"eV": -0.38, "percent_on_the_guest": 0}, "lowest_empty_orbital": {"eV": 5.03, "percent_on_the_guest": 0}}}}}, "structure": {"host": {"relaxed_in": "r²SCAN", "relaxed_by": "our DFT code", "cell": {"a": 5.916, "b": 11.826, "c": 8.22}, "sites": [["Pb", "4g", 0.2027, 0.1301, 0], ["Pb", "4h", 0.1936, 0.1242, 0.5], ["Zr", "8i", 0.2397, 0.3762, 0.2504], ["O", "4e", 0, 0, 0.2963], ["O", "4f", 0, 0.5, 0.2687], ["O", "4g", 0.1987, 0.9032, 0], ["O", "4h", 0.2235, 0.8446, 0.5], ["O", "8i", 0.0328, 0.2382, 0.2205]], "starting_structure": "a measured one from the Crystallography Open Database"}, "defect_in_r²SCAN": {"supercell_vectors_Å": [[-5.916, 0.0, 8.22], [5.916, 0.0, 8.22], [0.0, 11.826, 0.0]], "the_16_nearest_atoms_from_the_guest_by_charge_Å": {"+1, not settled": [["O", -1.01, -1.2, -1.95], ["O", 0.44, 2.5, -0.2], ["O", -1.29, -1.53, 1.58], ["O", -0.93, 1.34, 2.11], ["O", -2.64, 0.41, -0.22], ["O", 1.64, -1.26, 1.73], ["O", 0.11, -3.22, -0.19], ["Zr", -2.67, 0.04, 1.83], ["O", 1.93, -1.59, -2.11], ["O", 3.31, 0.41, -0.17], ["Zr", 0.38, -2.86, 1.86], ["O", 1.74, 1.52, -2.57], ["Zr", -2.7, -0.03, -2.23], ["Zr", 0.23, 3.0, 1.83], ["Zr", 0.32, -2.83, -2.24], ["Zr", 3.2, 0.05, 1.9]], "-1": [["O", 0.56, 2.46, 0.0], ["O", -1.11, -1.54, -1.7], ["O", -1.11, -1.54, 1.7], ["O", -2.53, 0.31, 0.0], ["O", -0.94, 1.32, -2.34], ["O", -0.94, 1.33, 2.35], ["O", 1.88, -1.53, -1.89], ["O", 1.88, -1.53, 1.9], ["Zr", -2.59, -0.06, -2.03], ["Zr", -2.59, -0.06, 2.03], ["O", 0.22, -3.38, 0.0], ["O", 2.05, 1.56, 2.31], ["O", 2.05, 1.56, -2.32], ["O", 3.5, 0.33, 0.0], ["Zr", 0.33, 2.9, -2.03], ["Zr", 0.33, 2.9, 2.03]]}}}, "notes": {"on all the methods": ["The perfect crystal gains by a distortion that a defect or a carrier set off in another calculation, so it is probably unstable at 0 K. These numbers count from the undistorted form, and a state whose cell has taken up that distortion comes out too low.", "Charges from +3 to −1 were calculated, in a supercell of 80 atoms whose images lie 10.1 Å apart. There, at one mean-value k-point, away from Γ, VASP relaxed 103 defect structures with PBEsol, and then, with r²SCAN, the best at each charge that the defect held. A relaxation stops, often at its first step in the second functional, once it is predicted to gain under 4 meV more in the first or 8 meV in the second (16 after its first step), and that gain is counted. One that runs out of steps may have up to 50 meV left. The size correction (after Kumagai and Oba) uses a static permittivity of 46 to 157 by axis. Of the structures in PBEsol, 40 began from random distortions on the reported site, at charges of +3, +2, +1 and −1, and 25 of these came to no usable end. Where PBEsol left other forms near the best there, the lowest few were relaxed in r²SCAN too. Last, at +1, 16 in PBEsol began with two of the host's O atoms joined. That stage, with its finds carried to nearby charges, lowered the first supercell's own state by 0.76 eV at +1. Each of two sites of Pb had its own search through the charges. The numbers here are for the site Pb2, on which the defect costs least in r²SCAN, to within 0.05 eV, at a charge of 0.", "The levels on the other site are only for information, and are from r²SCAN's energies in the first supercell, counted from HSE06's valence-band top. On Pb1 it costs 0.07 eV more in mid-gap, and has (0/−1) at 0.38 eV.", "Only the nearest neighbours are listed, so longer bonds may be left out.", "An element's sites are numbered in the order in which the structure lists them.", "Every value leaves out spin–orbit coupling, which in r²SCAN narrows the host's gap by 0.29 eV (9%).", "The host was relaxed with its symmetry kept. On a coarser k-mesh that both codes took, VASP's gap with the supercell's PAW files differs from our DFT code's in HSE06 by +0.016 eV (+0.4%), and in DD-RSH-CAM by +0.048 eV (+1.1%). The conduction-band bottom is set by our DFT code's gap, so depths below it from VASP's cells would change by as much against VASP's own.", "DD-RSH-CAM's share of exact exchange comes from the electronic permittivity in r²SCAN, and wasn't made self-consistent. Fitted to the screening in the random-phase approximation on r²SCAN's bands, its inverse range is 1.36 Å⁻¹.", "The search can still miss a lower structure. In 91 settled defects of a random sample, twelve further random starting structures at each charge that they held lowered the least energy at some Fermi level by over 0.1 eV in 11, in r²SCAN's first supercell. The median of those falls was 0.4 eV (17% of the gap), and the largest 1.9 eV. Counting unstable charges too, 27 of 424 states fell by over 0.1 eV. This record's values include no such further random structures.", "To scale any error here, 0.1 eV is 2.6% of this crystal's gap in HSE06. The tests and other runs of ours that the methods' notes cite mostly used earlier builds of the programs."], "on r²SCAN": ["Aligned by the mean electrostatic potential, HSE06's valence-band top lies 0.45 eV below r²SCAN's, and its conduction-band bottom 0.14 eV above r²SCAN's, whose gap is 3.27 eV with the supercell's settings. Unless it is said below, a deep level stays put while those edges move, so its depth changes by that edge's shift.", "With r²SCAN, VASP also relaxed the states that are stable or nearly so in a larger supercell, of 160 atoms whose images lie 14.4 Å apart, and corrected them likewise. That changed their energies by +0.04 eV at +1, +0.04 eV at 0 with the hole trapped and +0.02 eV at −1. The results include those changes, while the structures and the relaxation that follows a capture are the first cell's. Any other charge takes the change of the nearest one that was repeated without a trapped carrier. Counting from the valence-band top, the first cell alone gave (+1/−1) at 0.45 eV. Not all of that is settled.", "At a charge of −1, it has 8 O at 2.53 to 3.08 Å, where Pb had 8 O at 2.49 to 3.01 Å. At a charge of +1, it has 6 O at 2.50 to 2.69 Å, where Pb had 8 O at 2.49 to 3.01 Å (of which 2 O are now 3.27 to 3.76 Å away), and one O atom has moved 0.8 Å away from the defect's site.", "These energies put the crystal 34 meV per atom above its competing phases of other formulas, so it is taken as level with them, which narrows the chemical potentials' range or fixes them.", "The following capture's numbers are only for information, and aren't settled, since the energy of one of its two charges isn't. At a charge of 0 the defect can capture an electron from the conduction-band bottom, which frees 3.51 eV. The atoms then move, by 3.4 amu^½ Å in mass-weighted distance, and give 0.89 eV to phonons, so the emission peaks at 2.62 eV. Of that relaxation, 0.27 eV is the correction for the cell's size, mostly for the ions' polarisation beyond it. The motion and its forces are only those within the cell. By the forces that set off that motion, the phonons' mean energy is 50 meV, and so the Huang–Rhys factor is 18. That makes the band 0.50 eV wide at half its height in the cold, and 0.58 eV at 300 K. The two states' parabolas cross 1.9 eV up, which is the classical barrier to capture without light. Any error in HSE06's gap passes into these energies. This capture is at the level (0/−1), 0.34 eV above the valence-band top and 3.51 eV below the conduction-band bottom. That isn't among the levels above, since the state at a charge of 0 misses being stable by 0.10 eV where it comes nearest. In that state the hole traps itself. 27% of its orbital is on one Pb, with 50% in all on three O nearby. The Pb's 4 bonds to O, of 2.48 to 2.61 Å, shorten by between 0.14 and 0.24 Å. The Pb moves 0.19 Å relative to those neighbours.", "These further numbers aren't settled. A state at a charge of +3 isn't counted, since this method can't put a further, loosely held hole on the same footing as the trapped first one. If it is counted, then by r²SCAN's own states, at +3, +2, +1 and −1, without the trapped one, (+3/−1) lies 0.61 eV above the valence-band top.", "At a charge of +1, but for the move of the valence-band top to HSE06's, holes are bound hardly more deeply than in the perfect crystal, if at all, and may lie on the host. So that charge isn't counted. Whether a charge more positive than −1 is stable isn't known, since that turns on an energy that this method can't give.", "These numbers aren't settled, and are only for information. With the Fermi level at the valence-band top, the formation energy came out at 0.72 eV at a charge of +1 and 1.26 eV at 0. Counted from the valence-band top, the runs put the level (+1/−1) at 0.44 eV.", "O₂ is taken as no richer than at 1000 K and 1 bar, and all else is at 0 K. With the Fermi level less than 2.26 eV below the conduction-band bottom its energy is below zero, so it would form until it had pushed the Fermi level back.", "In such a compound of Pb, HSE06's gap may be too wide as well as too narrow, and the levels' depths err with it. The edges' error also passes into the formation energies of charged states, and of those with a shallow or localised carrier.", "The chemical potentials rest on energies at 0 K in r²SCAN, by our DFT code, of the elements, the host and any competing phases, each relaxed within its symmetry and searched for lower magnetic states in small cells. Those phases were picked from lists of known and predicted crystals by earlier calculations and learned potentials' estimates, so one may have been missed. Unmeasured cells that seem to be only the host with a little of the guest weren't counted.", "The potentials depend on a compound of which our lists have no measured structure. If it isn't really so stable, the defect would usually cost less.", "Between the charges +1 and −1 this Na's Bader charge changes by only 0.01 e, so the carriers that make that difference probably lie mostly on the host's atoms.", "This Na has no valence electron left to give once the defect's charge is −1, so at +1 the further holes are on the host's atoms."], "on HSE06": ["Our DFT code then relaxed the perfect cell and five of the defect's structures in HSE06, on the same lattice. The perfect cell's atoms moved by up to 0.05 Å, which gained 0.07 eV, and the defect's structures were given the same moves beforehand. The valence-band top and the gap of 3.92 eV are HSE06's by our DFT code for the crystal's own cell, whose atoms were relaxed likewise, but on a k-mesh and with its symmetry kept. That widened the gap by 0.07 eV.", "The study in r²SCAN has these doubts. At a charge of +1, but for the move of the valence-band top to HSE06's, holes are bound hardly more deeply than in the perfect crystal, if at all, and may lie on the host. So that charge isn't counted. Whether a charge more positive than −1 is stable isn't known, since that turns on an energy that this method can't give. The hybrid started only from its structures, so a level beside a charge of +1 isn't settled here either.", "At each structure's end our DFT code searched for a lower electronic state, with the net spin free. The atoms were held in that search, so it can miss a state that is lower only once they have moved. For the states that count it found none more than 0.03 eV lower.", "With r²SCAN, VASP also relaxed the states that are stable or nearly so in a larger supercell, of 160 atoms whose images lie 14.4 Å apart, and corrected them likewise. That changed their energies by +0.04 eV at +1, +0.04 eV at 0 and +0.02 eV at −1. HSE06 wasn't run in that cell, and its energies at those charges are given the same changes. Any other charge takes the change of the nearest one that was repeated without a trapped carrier. Where its own hole is spread and not trapped, that state takes the change of the one without it.", "As the Fermi level rises through the gap, the defect's charge seems to go from +3 to −1. (+3/−1) isn't settled, and came out 0.55 eV above the valence-band top and 3.37 eV below the conduction-band bottom. It takes more than one electron at once (negative U), and there the charge +2 lies 0.52 eV higher, +1 lies 0.39 eV higher and 0 lies 0.44 eV higher.", "Counting from the valence-band top, the study from r²SCAN's energies, in HSE06's gap of 3.85 eV on r²SCAN's structure, has (+1/−1) at 0.44 eV. Not all of that study's levels are settled.", "At a charge of −1, it has 6 O at 2.52 to 2.82 Å, where Pb had 6 O at 2.45 to 2.80 Å. At a charge of +3, it has 6 O at 2.49 to 2.83 Å, where Pb had 6 O at 2.45 to 2.80 Å (of which 1 O is now 3.13 Å away), and 4 O atoms have moved 0.7 to 0.8 Å off their sites.", "At a charge of +1 it can rearrange, but the best such structure that was found misses being stable by 0.39 eV where it comes nearest: it has 6 O at 2.54 to 2.76 Å, where Pb had 6 O at 2.45 to 2.80 Å (of which 1 O is now 3.78 Å away), and one O atom has moved 0.9 Å away from the defect's site.", "The defect's own relaxation in HSE06 gained 0.09 eV at +3, 0.07 eV at +2, 0.06 eV at +1, 0.02 eV at 0 and 0.02 eV at −1.", "In such a compound of Pb, HSE06's gap may be too wide as well as too narrow, and the levels' depths err with it.", "This Na has no valence electron left to give once the defect's charge is −1, so at +3 the further holes are on the host's atoms."], "on DD-RSH-CAM": ["Our DFT code then relaxed the perfect cell and five of the defect's structures in DD-RSH-CAM, on the same lattice. The perfect cell's atoms moved by up to 0.17 Å, which gained 0.35 eV, and the defect's structures were given the same moves beforehand. The valence-band top and the gap of 4.42 eV are DD-RSH-CAM's by our DFT code for the crystal's own cell, whose atoms were relaxed likewise, but on a k-mesh and with its symmetry kept. That widened the gap by 0.08 eV. DD-RSH-CAM's share of exact exchange falls from 100% at short range to 18% at long range, which is the inverse of the crystal's electronic permittivity, and is half way between at 0.4 Å. Where a band edge is made of d levels whose shell isn't full, DD-RSH-CAM's gap can be far too wide: by 1 to 3 eV in the monoxides from MnO to NiO (Liu et al., 2020, J. Phys.: Condens. Matter 32, 015502). In our tests it is 0.7 eV too wide in TiO₂, whose shell is empty, and in LiCoO₂, whose cobalt has no moment, it is 6.5 eV where HSE06 gives 4.2.", "The study in r²SCAN has these doubts. At a charge of +1, but for the move of the valence-band top to HSE06's, holes are bound hardly more deeply than in the perfect crystal, if at all, and may lie on the host. So that charge isn't counted. Whether a charge more positive than −1 is stable isn't known, since that turns on an energy that this method can't give. The hybrid started only from its structures, so a level beside a charge of +1 isn't settled here either.", "At each structure's end our DFT code searched for a lower electronic state, with the net spin free. The atoms were held in that search, so it can miss a state that is lower only once they have moved. For the states that count it found none more than 0.03 eV lower.", "With r²SCAN, VASP also relaxed the states that are stable or nearly so in a larger supercell, of 160 atoms whose images lie 14.4 Å apart, and corrected them likewise. That changed their energies by +0.04 eV at +1, +0.04 eV at 0 and +0.02 eV at −1. DD-RSH-CAM wasn't run in that cell, and its energies at those charges are given the same changes. Any other charge takes the change of the nearest one that was repeated without a trapped carrier. Where its own hole is spread and not trapped, that state takes the change of the one without it.", "As the Fermi level rises through the gap, the defect's charge seems to go from +3 to −1. (+3/−1) isn't settled, and came out 0.83 eV above the valence-band top and 3.59 eV below the conduction-band bottom. It takes more than one electron at once (negative U), and there the charge +2 lies 0.44 eV higher, +1 lies 0.43 eV higher and 0 lies 0.42 eV higher.", "Counting from the valence-band top, the study from r²SCAN's energies, in HSE06's gap of 3.9 eV, has (+1/−1) at 0.44 eV. That puts (+1/−1) 3.42 eV below HSE06's conduction-band bottom. Not all of that study's levels are settled.", "At a charge of −1, it has 6 O at 2.44 to 2.74 Å, where Pb had 6 O at 2.38 to 2.72 Å. At a charge of +3, it has 6 O at 2.47 to 2.85 Å, where Pb had 6 O at 2.38 to 2.72 Å (of which 1 O is now 3.04 Å away), and 4 O atoms have moved 0.7 to 0.8 Å off their sites.", "At a charge of +1 it can rearrange, but the best such structure that was found misses being stable by 0.43 eV where it comes nearest: it has 6 O at 2.55 to 2.85 Å, where Pb had 6 O at 2.38 to 2.72 Å (of which 1 O is now 3.75 Å away), and one O atom has moved 0.9 Å away from the defect's site.", "The defect's own relaxation in DD-RSH-CAM gained 0.38 eV at +3, 0.31 eV at +2, 0.32 eV at +1, 0.05 eV at 0 and 0.04 eV at −1.", "The following capture's numbers are only for information, and aren't settled, since one of its two states isn't counted as stable. At a charge of 0 the defect can capture an electron from the conduction-band bottom, which frees 4.01 eV. The atoms then move, by 3.9 amu^½ Å in mass-weighted distance, and give 1.13 eV to phonons, so the emission peaks at 2.88 eV. Of that relaxation, 0.24 eV is the correction for the cell's size, mostly for the ions' polarisation beyond it. The motion and its forces are only those within the cell. By the forces that set off that motion, the phonons' mean energy is 51 meV, and so the Huang–Rhys factor is 22. That makes the band 0.56 eV wide at half its height in the cold, and 0.65 eV at 300 K. The two states' parabolas cross 1.8 eV up, which is the classical barrier to capture without light. Any error in DD-RSH-CAM's gap passes into these energies. This capture is at the level (0/−1), 0.41 eV above the valence-band top and 4.01 eV below the conduction-band bottom. That isn't among the levels above, since the state at a charge of 0 misses being stable by 0.42 eV where it comes nearest. In that state, with one unpaired electron and 88% of the atoms' spin on three O and one Pb, it has 6 O at 2.49 to 2.78 Å, where Pb had 6 O at 2.38 to 2.72 Å.", "This Na has no valence electron left to give once the defect's charge is −1, so at +3 the further holes are on the host's atoms."]}, "run_times": ["HSE06 single point, with a search for lower states, in our DFT code (80 atoms): 444 s on 8 vCPUs (AMD EPYC).", "HSE06 relaxation, with a search for lower states, in our DFT code, 6 runs (80 atoms): 908 to 2,358 s each on 8 vCPUs (Intel Xeon).", "HSE06 band edges of the host in our DFT code (40 atoms): 43 s on 16 vCPUs (AMD EPYC).", "HSE06 relaxation of the host's own cell in our DFT code (40 atoms): 519 s on 8 vCPUs (Intel Xeon).", "HSE06 band edges of the host in our DFT code (40 atoms): 272 s on 8 vCPUs (Intel Xeon).", "DD-RSH-CAM single point, with a search for lower states, in our DFT code, 2 runs (80 atoms): 335 to 1,332 s each on 8 vCPUs (AMD EPYC, Intel Xeon).", "DD-RSH-CAM relaxation, with a search for lower states, in our DFT code, 7 runs (80 atoms): 1,321 to 4,919 s each on 8 vCPUs (AMD EPYC, Intel Xeon).", "DD-RSH-CAM band edges of the host in our DFT code (40 atoms): 105 s on 16 vCPUs (AMD EPYC).", "DD-RSH-CAM relaxation of the host's own cell in our DFT code (40 atoms): 431 s on 8 vCPUs (AMD EPYC).", "DD-RSH-CAM band edges of the host in our DFT code (40 atoms): 444 s on 8 vCPUs (Intel Xeon).", "HSE06 single point of a reference in our DFT code, 2 runs (1 atoms): 18 s each on 8 vCPUs (AMD EPYC).", "r²SCAN single point, with a search for lower states, in our DFT code, 3 runs (80 atoms): 58 to 108 s each on 8 vCPUs (AMD EPYC, Intel Xeon).", "r²SCAN single point of a reference in our DFT code, 2 runs (1 atoms): 4 s each on 8 vCPUs (AMD EPYC)."]}